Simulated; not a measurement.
{"formula": "KF", "space_group": "Fm-3m", "property": "an insulator's quasiparticle gap, as photoemission measures it", "method": {"name": "a repeat of G₀W₀, starting from the crystal as relaxed in r²SCAN", "program": "VASP 6.6.1", "settings": {"start": "r²SCAN"}, "as_run": ["G₀W₀ was repeated only on a coarser k-mesh and with the smaller bases, with no estimate of the repeat's own error. The corrections for finer meshes and for the largest basis are our DFT code's in both results, and are unchecked."], "by_quantity": ["band gap, least direct gap: G₀W₀ from r²SCAN"], "the_first_calculation_in_general": "One step of many-body perturbation theory corrects a starting functional's band edges for screened exchange and correlation. Excitons, phonons and spin–orbit coupling, which usually lower absorption edges, are left out. Started from r²SCAN it averaged 0.1 eV above 24 simple solids' measured gaps, and started from HSE06 0.3, scattering by 0.2. From r²SCAN, shallow filled d levels left gaps too narrow, by 1.4 eV in CuCl and 0.5 in ZnO, probably partly because our basis is incomplete. Our DFT code calculates the quasiparticle levels. Our own scripts extrapolate them in plane waves and k-points, interpolate the corrections onto the crystal's denser bands, and for heavy atoms may estimate spin–orbit coupling from its effect in r²SCAN."}, "notes": ["VASP repeated G₀W₀ from r²SCAN on the ground state's structure, with its own PAW files, on 64 k-points. VASP also repeated the runs that extrapolate the basis, up to a cutoff of 400 eV in the screening, on a coarse mesh. The corrections for finer meshes and higher cutoffs are our DFT code's."], "caution": "Some of these results are doubtful; see the notes after them.", "values": {"band_gap_by_G₀W₀_from_r²SCAN_in_eV": 10.62, "least_direct_gap_by_G₀W₀_from_r²SCAN_in_eV": 10.62, "excess_of_the_least_direct_gap_over_the_band_gap_by_G₀W₀_from_r²SCAN_in_eV": 0}, "structure": {"cell": {"a": 5.318}, "sites": [["K", "4a", 0, 0, 0], ["F", "4b", 0.5, 0.5, 0.5]], "relaxed_in": "r²SCAN", "starting_structure": "a measured one from the Crystallography Open Database"}, "notes_on_the_results": {"notes": ["Band gap by G₀W₀: 10.62 eV with VASP's runs in place of those of our DFT code, against 10.66 from our DFT code alone.", "G₀W₀ was repeated only on a coarser k-mesh and with the smaller bases, with no estimate of the repeat's own error. The corrections for finer meshes and for the largest basis are our DFT code's in both results, and are unchecked."]}, "run_times": {"this_calculation": ["VASP, G₀W₀@r²SCAN quasiparticle energies with their ground state, 4 runs (2 atoms): from 16 s (2×2×2 k-mesh, 96 bands, 100 eV screening cutoff) to 46 s (2×2×2 k-mesh, 688 bands, 400 eV screening cutoff) on 16 vCPUs (AMD EPYC), summing to 1.9 min."]}}